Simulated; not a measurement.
{"formula": "HgZnSe2", "space_group": "Pna2_1", "property": "point defect", "of": {"defect": "Zn on Hg's site"}, "method": {"name": "HSE06 supercell at one k-point, with the atoms held where r²SCAN+rVV10 left them after a search in PBEsol, and corrected for its size", "program": "VASP 6.6.1, with our DFT code for the band gap and the permittivities, and pydefect 0.10.1 for the correction", "known_error": "This sort of defect wasn't checked systematically, but donors' levels deeper than 0.1 eV were 0.3 eV from measured ones on average, and anion vacancies' 0.5 eV."}, "notes": ["Charges from +2 to −2 were calculated, in a supercell of 48 atoms whose images lie 9.9 Å apart. There, at one mean-value k-point, away from Γ, VASP relaxed 17 defect structures with PBEsol, and then, with r²SCAN+rVV10, the best at each charge that the defect held. A relaxation stops, often at its first step in the second functional, once it is predicted to gain under 4 meV more in the first or 8 meV in the second, and that gain is counted. One that runs out of steps may have up to 50 meV left. The size correction (after Kumagai and Oba) uses a static permittivity of 13.9 to 15.2 by axis.", "An electron that might trap itself beside it wasn't sought. Only the nearest neighbours are listed, so longer bonds may be left out.", "The remaining notes are on the crystal's structure and ground state.", "Without spin–orbit coupling, a narrow gap in r²SCAN+rVV10 of a compound of Sb, Te, Hg or Tl can be too wide as well as too narrow."], "caution": "Some of these results are doubtful; see the notes after them.", "values": {"host_band_gap_eV": 1.07, "stable_charges": [0], "transition_levels": []}, "structure": {"cell": {"a": 7.162, "b": 8.323, "c": 6.83}, "sites": [["Hg", "4a", 0.0875, 0.1241, 0], ["Zn", "4a", 0.0788, 0.6255, 0.0027], ["Se", "4a", 0.0678, 0.6113, 0.6452], ["Se", "4a", 0.0963, 0.1387, 0.6113]], "relaxed_in": "r²SCAN+rVV10", "starting_structure": "a calculated one from the Alexandria database"}, "ground_state": {"method": "r²SCAN+rVV10", "program": "our DFT code", "energy_above_hull_meV_per_atom": 20, "magnetic_order": "none"}, "notes_on_the_results": {"notes": ["VASP then ran HSE06 on one of the defect's structures and on the perfect cell, with the atoms held. Those are the states that were stable in r²SCAN or might become so, and the hybrid hasn't tested any other charge. The valence-band top is the perfect cell's highest level, moved by r²SCAN's step from its k-point to the true top, and the gap of 1.1 eV is HSE06's by our DFT code. These values leave out spin–orbit coupling, which narrows the ground state's gap by 0.10 eV.", "The defect is neutral at every Fermi level, with no level found in the gap. No positive state was found to be stable in the gap. No negative state was found to be stable in the gap.", "Counting from the valence-band top, the study from r²SCAN+rVV10's energies, in the same gap, has no level in the gap.", "At a charge of 0, it has 4 Se at 2.47 to 2.51 Å, where Hg had 4 Se at 2.66 Å.", "Another form of this crystal is 3 meV per atom lower, so this one may be unstable to a distortion that this supercell can't hold."]}, "run_times": {"this_property": ["Our DFT code, r²SCAN single point, 2 runs (16 atoms): 31 s (36 k-points) and 46 s (96 k-points) on 4 vCPUs (AMD EPYC).", "Our DFT code, r²SCAN single point with band energies (16 atoms, 72 k-points, bands at 93 k-points): 37 s on 16 vCPUs (AMD EPYC).", "Our DFT code, r²SCAN single point with band energies, 2 runs (16 atoms, bands at 4 k-points): 30 s (54 k-points) and 61 s (72 k-points) on 4 vCPUs (AMD EPYC).", "Our DFT code, HSE06 single point (16 atoms, 54 k-points): 2.6 min on 32 vCPUs (AMD EPYC).", "Our DFT code, r²SCAN DFPT Γ-point phonons, permittivity and Born charges with their ground state (16 atoms, 96 k-points, further k-points of its own for the field's response): 5.2 min on 16 vCPUs (AMD EPYC).", "pydefect, finite-size charge corrections, 14 runs: 2 to 3 s each on 4 vCPUs, summing to 29 s.", "Its runs, timed or not, include those on the perfect crystal, and the semilocal search for the defect's structures."]}}